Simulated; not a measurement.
{"formula": "Mg2Si", "space_group": "Fm-3m", "property": "relaxed structure and ground state", "method": {"name": "r²SCAN+rVV10", "program": "dft", "in_general": "The crystal is relaxed with density functional theory in a plane-wave PAW code, using r²SCAN+rVV10, with spin. That is r²SCAN, a meta-GGA functional, with the nonlocal rVV10 term for dispersion forces. DFT starts from a learned potential's guess (PET-MAD or PET-OMat) where that lies near the starting structure, and from the starting structure too where the guess goes far. A few collinear magnetic orders are tried wherever a moment survives, and the relaxation keeps the starting symmetry unless such an order lowers it. All this is at 0 K, for perfectly ordered crystals, without zero-point energy, spin–orbit coupling or a Hubbard U."}, "structure": {"cell": {"a": 6.327}, "sites": [["Mg", "8c", 0.25, 0.25, 0.25], ["Si", "4a", 0, 0, 0]], "relaxed_in": "r²SCAN+rVV10", "starting_structure": "a measured one from the Crystallography Open Database", "before_relaxation": {"space_group": "Fm-3m", "cell": {"a": 6.35}, "sites": [["Mg", "8c", 0.25, 0.25, 0.25], ["Si", "4a", 0, 0, 0]]}}, "values": {"volume_Å3_per_atom": 21.11, "density_g_per_cm3": 2.01, "formation_energy_eV_per_atom": -0.2, "cohesive_energy_eV_per_atom": 3.02, "band_gap_eV": 0.41, "least_direct_gap_eV": 2.45, "magnetic_order": "none"}, "measured": ["Measured at an unlisted temperature: a = 6.350 Å (Zeitschrift für Metallkunde 66, 605, 1975; COD 1537740). The relaxed volume is 1.1% smaller."], "notes_on_the_results": {"notes": ["Relaxed Mg₂Si: space group Fm-3m, 3 atoms in the primitive cell, 21.11 Å³ per atom, 2.01 g/cm³", "Neighbours: Mg has 4 Si at 2.74 Å and 6 Mg at 3.16 Å. Si has 8 Mg at 2.74 Å [cube].", "Formation energy: −0.200 eV per atom, from hcp Mg (space group P6_3/mmc) and Si (space group Fd-3m).", "Cohesive energy: 3.02 eV per atom, from free atoms. The elements' own are Mg 1.82, Si 4.82. The calculated values leave out spin–orbit coupling.", "Magnetism: no moments survive from a start with parallel spins.", "Band gap (r²SCAN+rVV10): 0.41 eV, indirect, from Γ to X. The least direct gap is 2.45 eV, at X."]}, "run_times": {"this_calculation": ["r²SCAN+rVV10 single point, 2 runs (3 atoms): 2 s (9×9×9 k-mesh) and 5 s (5×5×5 k-mesh, spin-polarised) on 4 vCPUs (Intel Xeon).", "r²SCAN+rVV10 relaxation (3 atoms, 7×7×7 k-mesh, 3 steps): 5 s on 4 vCPUs (Intel Xeon).", "r²SCAN+rVV10 single point with band energies, 6 runs (3 atoms, 7×7×7 k-mesh): from 2 s (bands at 17 k-points) to 15 s (bands at 73 k-points) on 4 vCPUs (Intel Xeon), summing to 25 s.", "Together these used 2.5 vCPU-minutes."]}}